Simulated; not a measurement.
{"formula": "LaNbO4", "space_group": "C2/c", "property": "point defect", "of": {"defect": "interstitial H"}, "method": {"name": "HSE06 supercell at one k-point, with the atoms held where r²SCAN left them after a search in PBEsol, and corrected for its size", "program": "VASP 6.6.1, with our DFT code for the band gap and the permittivities, and pydefect 0.10.1 for the correction", "known_error": "Hydrogen's levels were 0.09 eV from measured ones on average in eight semiconductors, though in wide gaps it came out deep where a shallow state is also seen."}, "notes": ["Charges from +1 to −1 were calculated, in a supercell of 60 atoms whose images lie 10.3 Å apart. There, at one mean-value k-point, away from Γ, VASP relaxed twelve defect structures with PBEsol, and then, with r²SCAN, the best at each charge that the defect held. A relaxation stops, often at its first step in the second functional, once it is predicted to gain under 4 meV more in the first or 8 meV in the second, and that gain is counted. One that runs out of steps may have up to 50 meV left. The size correction (after Kumagai and Oba) uses a static permittivity of 14 to 41 by axis.", "Only its likeliest places were calculated, so a lower one may have been missed. Only the nearest neighbours are listed, so longer bonds may be left out.", "In such a compound of Nb, HSE06's gap may be too wide as well as too narrow, and the levels' depths err with it.", "The remaining notes are on the crystal's structure and ground state.", "In a wide-gap oxide of Ti, V, Nb, Ta, Mo or W, the gap in r²SCAN is typically 0 to 15% below the measured edge of absorption, by our tests."], "values": {"host_band_gap_eV": 5.37, "stable_charges": [1, -1], "transition_levels": [{"charges": "+1/-1", "above_valence_band_eV": 4.06, "below_conduction_band_eV": 1.31}]}, "structure": {"cell": {"a": 7.401, "b": 11.563, "c": 5.241, "beta": 131.53}, "sites": [["La", "4e", 0, 0.1287, 0.25], ["Nb", "4e", 0, 0.6069, 0.25], ["O", "8f", 0.1497, 0.2949, 0.6602], ["O", "8f", 0.2386, 0.4665, 0.179]], "relaxed_in": "r²SCAN", "starting_structure": "a measured one from the Crystallography Open Database"}, "ground_state": {"method": "r²SCAN", "program": "our DFT code", "energy_above_hull_meV_per_atom": 0, "magnetic_order": "none"}, "notes_on_the_results": {"notes": ["VASP then ran HSE06 on three of the defect's structures and on the perfect cell, with the atoms held. Those are the states that were stable in r²SCAN or might become so, and the hybrid hasn't tested any other charge. The valence-band top is the perfect cell's highest level, moved by r²SCAN's step from its k-point to the true top, and the gap of 5.4 eV is HSE06's by our DFT code.", "As the Fermi level rises through the gap, the defect's charge goes from +1 to −1. (+1/−1) lies 4.06 eV above the valence-band top and 1.31 eV below the conduction-band bottom. It takes more than one electron at once (negative U), and there the charge 0 lies 0.15 eV higher.", "Counting from the valence-band top, the study from r²SCAN's energies, in the same gap, has (+1/−1) at 3.93 eV.", "At a charge of +1, it has 1 O at 1.01 Å. At a charge of −1, it has 1 Nb at 1.88 Å, 2 O at 2.17 to 2.24 Å and 1 La at 2.36 Å."]}, "run_times": {"this_property": ["Our DFT code, r²SCAN single point (12 atoms, 60 k-points): 9 s on 4 vCPUs (AMD EPYC).", "Our DFT code, HSE06 single point with band energies (12 atoms, 32 k-points, bands at 6 k-points): 83 s on 16 vCPUs (AMD EPYC).", "Our DFT code, r²SCAN single point with band energies (12 atoms, 128 k-points, bands at 4 k-points): 12 s on 4 vCPUs (AMD EPYC).", "Our DFT code, r²SCAN DFPT Γ-point phonons, permittivity and Born charges with their ground state (12 atoms, 60 k-points, further k-points of its own for the field's response): 13 s on 16 vCPUs (AMD EPYC).", "Our DFT code, r²SCAN DFPT Γ-point phonons with their ground state (12 atoms, 224 k-points): 48 s on 16 vCPUs (Intel Xeon).", "pydefect, finite-size charge corrections, 14 runs: 2 s each on 4 vCPUs (AMD EPYC), summing to 28 s.", "Its runs, timed or not, include those on the perfect crystal, and the semilocal search for the defect's structures."]}}